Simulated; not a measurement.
{"step": "RuF5* → RuF4* + F*", "covered_by": "Si*, 14 in the cell, or 14.4 a nm²", "face": "CsCl-type RuSi(110)", "about": "Part of a network of reactions for the thermal atomic layer deposition of RuSi on itself. The slab was cut from the crystal at rev-vdW-DF2's lattice (a = 2.931 Å), and is 6.3 Å thick, with its lowest 50% of atoms held and Ru and Si outermost. In rev-vdW-DF2 it had the lowest surface energy of 8 endings of 5 low-index faces that aren't polar, each in its smallest cell, at chemical potentials midway between those of the film's equilibria with its two neighbouring solids. In rev-vdW-DF2's tests of this slab with Cl, CO and an adatom, a finer k-mesh than the energies' moved an energy of adsorption by up to 0.03 eV (1.5%), a wider cell (where the site was the same) by 0.02 eV (1.1%), and more held layers by 0.04 eV (2.2%), where the percentages are of those energies' mean size. The film is taken to be this form of the crystal, though it may grow in another, or be amorphous.", "method": "Plane-wave PAW DFT in our DFT code. rev-vdW-DF2 made the structures and vibrations, from starts that learned potentials proposed, and r²SCAN+rVV10, optB88-vdW and RPBE are single points on those structures. optB88-vdW is close kin to rev-vdW-DF2, so their agreement shows little. RPBE has no dispersion, so it binds large fragments too weakly, to the slab and to each other. A star marks what is adsorbed. Energies are electronic, with no zero-point energy unless they say so. PET-MAD ran with D3 dispersion. The slab is Ru32Si32, with its lowest 32 atoms held, in a cell of 0.97 nm² by 25 Å, with a dipole correction. Its k-mesh is 2×2 shifted for structures and 3×3 for energies, which are extrapolated from a Gaussian smearing of 0.2 eV. Each energy had a search for lower electronic states. rev-vdW-DF2's also tested for a magnet, and the other methods have spin only where it found one. In a bond or a structure the slab's atoms are marked (s) and the layer's (l), and z is from the slab's highest atom under the layer alone. Atoms count as bonded within 1.22 times the sum of their covalent radii plus 0.1 Å, and hollows of different stacking aren't told apart. Wavenumbers are with the slab held still, so by the reduced mass the stretch of a bond to one of its atoms is too low, by up to about half where that atom is much the lighter. The layer is held still too, so the stretch of a heavy atom's bond to one of its light atoms can be several times too low. The layer serves as the surface. Its atoms stay near their places in the lowest arrangement found in which all touch the slab, and none of the slab's moves by over about 1.8 Å. Each energy is taken against that layer alone. Whatever the equation names is added to the whole layer. Whether such a layer would form, or last at a process's temperature, isn't tested here. Each reactant and product is at its lowest found, in a cell of its own with the whole layer.", "the_layer_alone_in_rev-vdW-DF2": {"copies_by_their_bonds": {"Si to 1 Ru and 1 Si": 10, "Si to 2 Ru and 1 Si": 4}, "contacts_of_bonding_length_between_copies": {"Si–Si": 22}}, "search": "The learned potential PET-MAD began 18 scans and 40 guesses with the bonds half made, and refined the lowest. Another search began from a low pose of RuF5* that DFT had relaxed, and DFT also tried pulling that apart. DFT tried only the lowest few paths, and a lower one may exist. Moves between sites are taken to be faster than the step.", "known_errors": ["Against 15 barriers of small molecules on Ru, Rh, Ir and NiAl, derived from measurements (three are those of functionals that match molecular beams, one of them RPBE), the mean absolute error was 0.41 eV (46% of the mean size) in rev-vdW-DF2, 0.50 (55%) in r²SCAN+rVV10, 0.35 (39%) in optB88-vdW and 0.16 (18%) in RPBE. On average rev-vdW-DF2 put the 7 from the gas 0.56 eV (77%) too low, the 5 splittings on the surface 0.29 eV (31%) too low and the 3 recombinations 0.28 eV (22%) too high. In rev-vdW-DF2, 29 differences between them of over 0.2 eV (0.87 on average) were 58% off, and 86% had the right sign. So rev-vdW-DF2 missed our pass mark (0.2 eV and 25%, with differences under 50% off and 85% right in sign). RPBE met it. Trends between faces are barely tested. No measured case had a halogen, a precursor or a large ligand, or was on Mo or a silicide.", "In all 26 whole reactions that were checked against tabulated enthalpies (of metal halides, carbonyls and RuO₄), all four methods put the way from the gaseous precursor to the film too far uphill, by a mean 1.6 to 1.9 eV a molecule (47% to 57% of the mean size). Their spread doesn't show this error, and how it's shared among the steps is unknown.", "That check is of clean faces. Among spectators only two values were checked, water's binding among O on Ru and CO's barrier to burning among O on Rh (with 0.44 of a layer, against the measured 0.5), and the mean absolute error was 0.18 eV (20% of the mean size) in rev-vdW-DF2, 0.33 (37%) in r²SCAN+rVV10, 0.18 (21%) in optB88-vdW and 0.27 (30%) in RPBE. These are too few for a pass.", "A lower arrangement may exist. A fragment that is no step's reactant has seldom had such a start.", "Of 161 random states and tops on covered faces, a search twice as long from another seed found one lower by over 0.1 eV for 29 (18%), by 1.12 eV at most, and only a higher one for 25. It found one for 1 of the 2 that had none.", "In 14 random cases with no spin in the narrower cells, VASP's r²SCAN+rVV10 gave the saddles' heights over their two ends within 0.008 eV of this program's on average (1.0% of their mean size), and 0.04 eV at worst."], "outcome": "In DFT a rough band between a minimum of the reactants and one of the products showed no saddle above both, so the top is the highest minimum on it.", "top_above_the_reactants_eV": {"covered": {"rev-vdW-DF2": 0.0, "r²SCAN+rVV10": 0.0, "optB88-vdW": 0.0, "RPBE": 0.0, "range": "0.00 eV, of values near zero (0.00 eV without RPBE)"}}, "top_above_the_free_molecule_eV": {"covered": {"rev-vdW-DF2": -5.27, "r²SCAN+rVV10": -5.37, "optB88-vdW": -5.56, "RPBE": -3.97, "range": "1.59 eV, 32% of their mean size (0.29 eV without RPBE)", "signs": "agree"}, "clean": {"rev-vdW-DF2": -3.6, "r²SCAN+rVV10": -3.76, "optB88-vdW": -3.78, "RPBE": -2.17}}, "rise_of_the_top_from_the_clean_face_eV": {"rev-vdW-DF2": -1.68, "r²SCAN+rVV10": -1.6, "optB88-vdW": -1.78, "RPBE": -1.8, "range": "0.20 eV, 12% of their mean size (0.18 eV without RPBE)", "signs": "agree"}, "rates": {"about": "By transition-state theory, at kT/h over the highest in free energy of the top and the two sides, with no tunnelling, diffusion or count of equivalent paths. Where two fragments meet, a constant is per site, and is to be multiplied by both coverages. The adsorbate's atoms vibrate harmonically on a rigid slab, with imaginary modes and those under 50 cm⁻¹ raised to that, which understates the entropy of what is loosely bound. They leave out the layer's own vibrations and the entropy of its arrangements. The products apart have no energy here, so no rise to them is counted.", "°C": [200, 300, 400], "forward": {"rev-vdW-DF2_zero_point_change_to_the_top_eV": 0.0, "rev-vdW-DF2_prefactor_over_the_top_at_300_°C_per_s": "1.2e+13", "log10_rate_constant_per_s": {"rev-vdW-DF2": [13.0, 13.1, 13.1], "r²SCAN+rVV10": [13.0, 13.1, 13.1], "optB88-vdW": [13.0, 13.1, 13.1], "RPBE": [13.0, 13.1, 13.1], "range": [0.0, 0.0, 0.0], "range_without_RPBE": [0.0, 0.0, 0.0]}}, "from_the_gas": {"about": "Of an ideal gas that is trapped at every collision, and then either leaves or takes this step, on 15 sites a nm².", "collisions_per_site_and_s_at_10_Pa": [5800.0, 5200.0, 4800.0], "log10_chance_per_collision": {"rev-vdW-DF2": [0.0, 0.0, 0.0], "r²SCAN+rVV10": [0.0, 0.0, 0.0], "optB88-vdW": [0.0, 0.0, 0.0], "RPBE": [0.0, 0.0, 0.0], "range": [0.0, 0.0, 0.0], "range_without_RPBE": [0.0, 0.0, 0.0]}}}, "in_rev-vdW-DF2": {"apart": {"RuF5*": "Ru to 2 Si; F to 1 Si (×4)", "F*": "F to 1 Si"}, "along_the_path": {"before": {"eV_against_the_top_on_the_structures_mesh": 0.0, "parting_Ru1–F5_Å": 2.17, "bonded": "Ru to 2 Si; F to 1 Si (×4)"}, "top": {"eV_against_the_top_on_the_structures_mesh": 0.0, "parting_Ru1–F5_Å": 2.17, "bonded": "Ru to 2 Si; F to 1 Si (×4)"}, "after": {"eV_against_the_top_on_the_structures_mesh": -0.42, "parting_Ru1–F5_Å": 3.2, "bonded": "Ru to 2 Si; F to 1 Si (×4)"}}, "at_the_top": {"bonds_to_the_slab_Å": {"Ru1–Si(l)": [2.4, 2.51], "F2–Si(l)": [1.79], "F4–Si(l)": [1.75], "F5–Si(l)": [1.77], "F6–Si(l)": [1.78]}, "own_bonds_Å": {"Ru1–F2": 2.09, "Ru1–F3": 1.93, "Ru1–F4": 2.13, "Ru1–F5": 2.17, "Ru1–F6": 2.16}, "bader_charge_e": -2.71, "bader_charges_e": {"Ru1": 1.01, "F2": -0.78, "F3": -0.58, "F4": -0.78, "F5": -0.8, "F6": -0.79}, "work_function_eV": {"the_layer_alone": 4.31, "with_it": 6.02}, "wavenumbers_cm-1": "86 93 133 155 159 167 176 192 235 284 304 307 371 391 402 410 475 571", "structure_Å": "Ru1 0.00 0.00 4.24; F2 0.56 2.01 4.12; F3 0.05 0.31 6.14; F4 -0.67 -1.99 4.60; F5 -1.86 1.10 4.32; F6 1.98 -0.85 4.34; Si(l) -0.79 -1.93 2.85; Si(l) 0.48 -0.09 1.89; Si(l) 0.22 2.55 2.45; Si(l) -2.18 1.89 2.76; Si(l) 2.64 -1.00 2.70"}}, "notes": ["Past the top further bonds part, to give RuF3* + 2 F*, so the path doesn't end at the equation's products."], "doubts": ["Some of these results are doubtful; see the notes after them."], "notes_on_the_results": {"doubts": ["In rev-vdW-DF2 1 of 5 starts of RuF5* didn't stay as they were. The lowest of those became RuF* + 4 F*, 3.61 eV below the given state, which may be short-lived.", "On PET-MAD 34 of 112 starts of RuF5* broke up, so it may split as it lands. Its state is only the lowest that stayed whole.", "F* moves an atom of the slab or the layer by 0.81 Å, so it doesn't simply lie on the face as that was cut.", "Another path has a saddle in rev-vdW-DF2, at +0.97 eV from this top."]}, "run_times": ["a search for a fragment's layers with the learned potential PET-MAD (84 atoms): 1,604 s on 16 vCPUs (AMD EPYC).", "anneals by molecular dynamics, and relaxations with a learned potential, and not DFT (78 atoms): 102 s on one shared H100.", "relaxations with a learned potential, and not DFT (78 atoms): 2 s on one shared H100.", "rev-vdW-DF2 relaxation of a slab in our DFT code, 5 runs (78 atoms): 53 to 127 s each on 16 vCPUs (AMD EPYC, Intel Xeon).", "rev-vdW-DF2 single point on a slab in our DFT code, with a search for lower electronic states, 4 runs (78 to 84 atoms): 32 to 542 s each on 16 vCPUs (AMD EPYC, Intel Xeon).", "a search for a fragment's poses with the learned potential PET-MAD (84 atoms): 1,617 s on 16 vCPUs (Intel Xeon).", "a search for a step's saddles with the learned potential PET-MAD, 2 runs (84 atoms): 1,153 to 2,686 s each on 16 vCPUs (AMD EPYC, Intel Xeon).", "rev-vdW-DF2 search for a saddle and its ends in our DFT code, with the learned potential PET-MAD choosing the steps, 3 runs (84 atoms): 1,274 to 4,105 s each on 16 vCPUs (AMD EPYC, Intel Xeon).", "r²SCAN+rVV10 single point on a slab in our DFT code, with a search for lower electronic states, 2 runs (78 to 84 atoms): 114 to 135 s each on 16 vCPUs (AMD EPYC).", "optB88-vdW single point on a slab in our DFT code, with a search for lower electronic states, 2 runs (78 to 84 atoms): 37 to 40 s each on 16 vCPUs (AMD EPYC).", "RPBE single point on a slab in our DFT code, with a search for lower electronic states, 2 runs (78 to 84 atoms): 26 to 67 s each on 16 vCPUs (AMD EPYC, Intel Xeon).", "rev-vdW-DF2 relaxation of a held top in our DFT code, with the learned potential PET-MAD choosing the steps (84 atoms): 115 s on 16 vCPUs (AMD EPYC).", "rev-vdW-DF2 force constants of an adsorbate by finite differences in our DFT code (84 atoms): 1,340 s on 16 vCPUs (Intel Xeon)."]}